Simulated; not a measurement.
{"formula": "Ga4NbO8", "space_group": "C2/m", "property": "infrared spectrum", "method": {"name": "r²SCAN, from the harmonic vibrations at Γ and the Born charges, with those charges from Berry phases, and with the electronic permittivity in PBEsol+U (U = 3.5 eV on Nb)", "program": "dft", "known_error": "In our tests of r²SCAN on 200 measured infrared and Raman lines of 41 crystals, half of the frequencies were within 1.6% and nine in ten within 7%, soft ones worst, but no intensity was compared with a measurement; none of those tests was on a magnet."}, "notes": ["By symmetry, the optical modes are 12Ag + 6Bg, seen in Raman spectra alone; and 6Au + 12Bu, seen in infrared spectra alone.", "Only a few kinds of bond are examined in naming a mode's motion, so it may also stretch others.", "The magnetic order has less symmetry than the atoms, and the modes are averaged over its domains, so any splitting that it causes is left out.", "The lines are at their harmonic, transverse frequencies. Stability away from Γ wasn't calculated. Intensities are areas, averaged over directions and for a mole of the formula as it's written. A relative one has the largest as 100, and is null where symmetry forbids the line. Brackets give the direction of the field that is absorbed. Only the main shares of the kinetic energy are given.", "The remaining notes are on the crystal's structure and ground state.", "r²SCAN can choose the wrong magnetic order, or give one to a crystal that really has none."], "caution": "Some of these results are doubtful; see the notes after them.", "structure": {"cell": {"a": 12.413, "b": 3.01, "c": 9.788, "beta": 125.24}, "sites": [["Ga", "4i", 0.2364, 0, 0.6282], ["Ga", "4i", 0.4603, 0, 0.2903], ["Nb", "2a", 0, 0, 0], ["O", "4i", 0.1057, 0, 0.6777], ["O", "4i", 0.1705, 0, 0.2242], ["O", "4i", 0.3551, 0, 0.5445], ["O", "4i", 0.4372, 0, 0.0889]], "relaxed_in": "r²SCAN", "starting_structure": "a calculated one, made by putting other elements into a structure from the Materials Project or the Crystallography Open Database and relaxing it with the learned potential PET-OMat"}, "values": {"infrared_active_lines": 18, "strongest_line_cm-1": 393, "its_intensity_km_per_mol": 2428, "total_intensity_km_per_mol": 10659, "highest_polar_longitudinal_frequency_cm-1": 804, "lines": [{"frequency_cm-1": 100, "symmetry": "Au (∥ b)", "relative_intensity": 1, "raman_active": false, "kinetic_energy": "Nb 67%, Ga 19%"}, {"frequency_cm-1": 104, "symmetry": "Bg", "relative_intensity": null, "raman_active": true, "kinetic_energy": "Ga 84%, O 16%"}, {"frequency_cm-1": 136, "symmetry": "Bu (⊥ b)", "relative_intensity": 1, "raman_active": false, "kinetic_energy": "Ga 45%, Nb 40%"}, {"frequency_cm-1": 144, "symmetry": "Au (∥ b)", "relative_intensity": 0, "raman_active": false, "kinetic_energy": "Ga 87%"}, {"frequency_cm-1": 147, "symmetry": "Ag", "relative_intensity": null, "raman_active": true, "kinetic_energy": "Ga 71%, O 29%"}, {"frequency_cm-1": 156, "symmetry": "Bg", "relative_intensity": null, "raman_active": true, "kinetic_energy": "Ga 88%"}, {"frequency_cm-1": 158, "symmetry": "Ag", "relative_intensity": null, "raman_active": true, "kinetic_energy": "Ga 84%, O 16%"}, {"frequency_cm-1": 193, "symmetry": "Bu (⊥ b)", "relative_intensity": 29, "raman_active": false, "kinetic_energy": "O 58%, Ga 31%"}, {"frequency_cm-1": 219, "symmetry": "Bu (⊥ b)", "relative_intensity": 1, "raman_active": false, "kinetic_energy": "O 75%, Ga 23%"}, {"frequency_cm-1": 228, "symmetry": "Ag", "relative_intensity": null, "raman_active": true, "kinetic_energy": "Ga 58%, O 42%"}, {"frequency_cm-1": 231, "symmetry": "Bu (⊥ b)", "relative_intensity": 13, "raman_active": false, "kinetic_energy": "O 38%, Ga 33%, Nb 28%"}, {"frequency_cm-1": 262, "symmetry": "Ag", "relative_intensity": null, "raman_active": true, "kinetic_energy": "O 55%, Ga 45%"}, {"frequency_cm-1": 289, "symmetry": "Ag", "relative_intensity": null, "raman_active": true, "kinetic_energy": "O 53%, Ga 47%"}, {"frequency_cm-1": 311, "symmetry": "Au (∥ b)", "relative_intensity": 14, "raman_active": false, "kinetic_energy": "O 93%", "motion": "stretches Ga–O"}, {"frequency_cm-1": 324, "symmetry": "Ag", "relative_intensity": null, "raman_active": true, "kinetic_energy": "Ga 51%, O 49%"}, {"frequency_cm-1": 325, "symmetry": "Bu (⊥ b)", "relative_intensity": 53, "raman_active": false, "kinetic_energy": "O 53%, Ga 46%"}, {"frequency_cm-1": 345, "symmetry": "Bu (⊥ b)", "relative_intensity": 0, "raman_active": false, "kinetic_energy": "Ga 57%, Nb 32%"}, {"frequency_cm-1": 351, "symmetry": "Bg", "relative_intensity": null, "raman_active": true, "kinetic_energy": "O 99%", "motion": "stretches Ga–O"}, {"frequency_cm-1": 393, "symmetry": "Au (∥ b)", "relative_intensity": 100, "raman_active": false, "kinetic_energy": "O 80%"}, {"frequency_cm-1": 396, "symmetry": "Bu (⊥ b)", "relative_intensity": 26, "raman_active": false, "kinetic_energy": "O 41%, Nb 35%, Ga 23%"}, {"frequency_cm-1": 418, "symmetry": "Bu (⊥ b)", "relative_intensity": 16, "raman_active": false, "kinetic_energy": "O 93%", "motion": "stretches Ga–O"}, {"frequency_cm-1": 423, "symmetry": "Ag", "relative_intensity": null, "raman_active": true, "kinetic_energy": "O 84%, Ga 16%"}, {"frequency_cm-1": 448, "symmetry": "Bg", "relative_intensity": null, "raman_active": true, "kinetic_energy": "O 97%"}, {"frequency_cm-1": 451, "symmetry": "Ag", "relative_intensity": null, "raman_active": true, "kinetic_energy": "O 94%"}, {"frequency_cm-1": 464, "symmetry": "Au (∥ b)", "relative_intensity": 1, "raman_active": false, "kinetic_energy": "O 89%"}, {"frequency_cm-1": 465, "symmetry": "Bg", "relative_intensity": null, "raman_active": true, "kinetic_energy": "O 91%", "motion": "stretches Ga–O"}, {"frequency_cm-1": 504, "symmetry": "Bu (⊥ b)", "relative_intensity": 99, "raman_active": false, "kinetic_energy": "O 88%", "motion": "stretches Ga–O"}, {"frequency_cm-1": 601, "symmetry": "Ag", "relative_intensity": null, "raman_active": true, "kinetic_energy": "O 93%", "motion": "stretches Ga–O"}, {"frequency_cm-1": 637, "symmetry": "Bu (⊥ b)", "relative_intensity": 35, "raman_active": false, "kinetic_energy": "O 92%", "motion": "stretches Ga–O"}, {"frequency_cm-1": 643, "symmetry": "Ag", "relative_intensity": null, "raman_active": true, "kinetic_energy": "O 92%", "motion": "stretches Ga–O"}, {"frequency_cm-1": 671, "symmetry": "Bg", "relative_intensity": null, "raman_active": true, "kinetic_energy": "O 86%", "motion": "stretches Ga–O"}, {"frequency_cm-1": 675, "symmetry": "Au (∥ b)", "relative_intensity": 24, "raman_active": false, "kinetic_energy": "O 86%", "motion": "stretches Ga–O"}, {"frequency_cm-1": 721, "symmetry": "Bu (⊥ b)", "relative_intensity": 12, "raman_active": false, "kinetic_energy": "O 93%", "motion": "stretches Ga–O"}, {"frequency_cm-1": 738, "symmetry": "Ag", "relative_intensity": null, "raman_active": true, "kinetic_energy": "O 98%", "motion": "stretches Ga–O"}, {"frequency_cm-1": 746, "symmetry": "Bu (⊥ b)", "relative_intensity": 13, "raman_active": false, "kinetic_energy": "O 91%", "motion": "stretches Ga–O"}, {"frequency_cm-1": 804, "symmetry": "Ag", "relative_intensity": null, "raman_active": true, "kinetic_energy": "O 94%", "motion": "stretches Ga–O"}]}, "ground_state": {"method": "r²SCAN", "program": "dft", "energy_above_hull_meV_per_atom": 32, "magnetic_order": "antiferromagnetic"}, "notes_on_the_results": {"notes": ["HSE06 gave no electronic permittivity. The response to a field didn't converge with the k-points of our usual mesh, and no finer one was run. So PBEsol stood in for HSE06, with a U of 3.5 eV on Nb. In our tests PBEsol+U's value was 8 to 34% above HSE06's in seven magnets, and 81% in one with a narrow gap, so it doesn't compare well with another crystal's in HSE06.", "The second strongest line, at 504 cm⁻¹, is 99% as strong as the strongest, so a small error could make them change places.", "The Born charges, as means over directions and each element's atoms, are 3.22 for Ga, 4.87 for Nb and −2.22 for O. A line's dipole needn't follow from the mean Born charges, since their principal values run from 2.93 to 6.23 for Nb and from −4.04 to −1.11 for O.", "The remaining notes are on the crystal's structure and ground state.", "In r²SCAN, a gap as narrow as this crystal's is often half the real one, or less."]}, "run_times": {"this_property": ["r²SCAN finite-difference Γ-point phonons with their ground state (26 atoms, 140 k-points, spin-polarised): 84 min on 16 vCPUs (AMD EPYC).", "r²SCAN single point with Berry-phase polarisation, 40 runs (26 atoms, 180 k-points, spin-polarised): 4.0 to 10 min each on 16 vCPUs, summing to 4.0 h.", "HSE06 single point (26 atoms, 36 k-points, spin-polarised): 71 s on 16 vCPUs (AMD EPYC).", "HSE06 DFPT permittivity and Born charges with their ground state (26 atoms, 36 k-points, spin-polarised): 37 min on 32 vCPUs (AMD EPYC).", "PBEsol+U single point, 3 runs (26 atoms, spin-polarised): from 8 s (40 k-points) to 26 s (140 k-points) on 16 vCPUs (AMD EPYC), summing to 46 s.", "PBEsol+U search for the lowest filling of the orbitals (26 atoms, 12 k-points, spin-polarised, light settings): 69 s on 4 vCPUs (AMD EPYC).", "PBEsol+U single point with band energies, 3 runs (26 atoms, 140 k-points, spin-polarised): from 23 s (bands at 29 k-points) to 58 s (bands at 144 k-points) on 16 vCPUs (AMD EPYC), summing to 1.8 min.", "PBEsol+U DFPT permittivity and Born charges with their ground state, 2 runs (26 atoms, spin-polarised): 3.5 min (36 k-points) and 6.3 min (60 k-points, 96-point k-mesh for the field's response in a reduced basis) on 16 vCPUs (AMD EPYC).", "Together these used 110 vCPU-hours."]}}